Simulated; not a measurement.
{"formula": "Zr5Co2Au2", "space_group": "Cmce", "property": "Bader charges", "method": {"name": "r²SCAN, with Bader's analysis of the density", "program": "our DFT code", "known_error": "In our tests on over 100 crystals, our DFT code's and VASP's mean charges of an element differed by 0.01 e in the median, and by about 0.3 e at most, in perchlorates, where our DFT code's match a calculation with all the electrons."}, "notes": ["Sites are numbered by element in the order of the structure's list, and are given only where an element's atoms differ by 0.05 e or more.", "A Bader charge is not an oxidation state: in a salt it's usually smaller, and in an alloy it also counts how the atoms share the space.", "Our own script averages the atoms' charges, and gives any maximum of the density on a bond between two like atoms of a non-metal or metalloid to those atoms.", "Electrons between the atoms, as in an electride, count as an atom's unless the density has a maximum there.", "The values leave out spin–orbit coupling.", "The remaining notes are on the crystal's structure and ground state.", "r²SCAN puts the magnetic metals Cr, Fe and Co too low in energy beside many of their compounds, so one that has been made can seem unstable, most of all where that element is among its competing phases."], "structure": {"cell": {"a": 14.953, "b": 6.501, "c": 7.081}, "sites": [["Zr", "4a", 0, 0, 0], ["Zr", "16g", 0.1244, 0.1708, 0.3233], ["Co", "8f", 0, 0.1269, 0.6381], ["Au", "8d", 0.2163, 0, 0]], "relaxed_in": "r²SCAN", "starting_structure": "a calculated one from the Alexandria database"}, "values": {"mean_charges_e": {"Zr": 1.42, "Co": -1.87, "Au": -1.68}, "charges_of_unlike_sites_e": {"Zr1": 1.19, "Zr2": 1.48}, "mean_basin_volumes_Å3": {"Zr": 15.1, "Co": 20.1, "Au": 28.3}}, "ground_state": {"method": "r²SCAN", "program": "our DFT code", "energy_above_hull_meV_per_atom": 96, "magnetic_order": "none"}, "run_times": {"this_property": ["Our DFT code, r²SCAN single point with Bader charges (18 atoms, 300 k-points): 40 s on 16 vCPUs (Intel Xeon)."]}}